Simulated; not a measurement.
{"formula": "PtIr2(NH3)10Cl10", "space_group": "C2/m", "property": "electric field gradients and quadrupole couplings", "method": {"name": "r²SCAN+rVV10", "program": "dft", "known_error": "These runs use's own PAW data, which differ from the ground state's."}, "notes": ["The gradients are for atoms at rest. Vzz is the tensor's principal value of largest size. A coupling is the size of eQVzz/h, for the isotope's tabulated quadrupole moment Q (Stone, IAEA, INDC(NDS)-0833, 2021). A site's number counts its element's sites in the structure's order.", "Spin–orbit coupling is left out, which can move the gradients at and beside Pt and Ir. In our tests it moved some heavy elements' by next to nothing, and Bi's in Bi₂Se₃ by over half.", "Our tests had no ²H, and no ¹⁴N in a molecule. Where water or a CH₃, NH₃ or NH₄ group turns, a measured coupling is an average, and can be far smaller.", "The remaining notes are on the crystal's structure and ground state.", "With spin–orbit coupling a gap in r²SCAN+rVV10 is usually too narrow, so it needn't be nearer the real one than the gap without."], "caution": "The crystal's structure or ground state is in some doubt; see the notes after the results.", "values": {"sites": {"Pt": {"Vzz_1e21_V_per_m2": null}, "Ir": {"Vzz_1e21_V_per_m2": 11.2, "asymmetry": 0.04, "Vzz_axis": "towards a neighbouring N", "isotope": "191Ir", "quadrupole_coupling_size_MHz": 221, "highest_NQR_line_MHz": 111}, "N1": {"Vzz_1e21_V_per_m2": -2.42, "asymmetry": 0.43, "isotope": "14N", "quadrupole_coupling_size_MHz": 1.2, "highest_NQR_line_MHz": 1.02}, "N2": {"Vzz_1e21_V_per_m2": -2.68, "asymmetry": 0.24, "isotope": "14N", "quadrupole_coupling_size_MHz": 1.33, "highest_NQR_line_MHz": 1.07}, "N3": {"Vzz_1e21_V_per_m2": -2.78, "asymmetry": 0.08, "isotope": "14N", "quadrupole_coupling_size_MHz": 1.38, "highest_NQR_line_MHz": 1.06}, "H1": {"Vzz_1e21_V_per_m2": 2.81, "asymmetry": 0.06, "isotope": "2H", "quadrupole_coupling_size_MHz": 0.194, "highest_NQR_line_MHz": 0.149}, "H2": {"Vzz_1e21_V_per_m2": 3.18, "asymmetry": 0.04, "isotope": "2H", "quadrupole_coupling_size_MHz": 0.22, "highest_NQR_line_MHz": 0.167}, "H3": {"Vzz_1e21_V_per_m2": 3.22, "asymmetry": 0.04, "isotope": "2H", "quadrupole_coupling_size_MHz": 0.223, "highest_NQR_line_MHz": 0.169}, "H4": {"Vzz_1e21_V_per_m2": 3.03, "asymmetry": 0.05, "isotope": "2H", "quadrupole_coupling_size_MHz": 0.21, "highest_NQR_line_MHz": 0.16}, "H5": {"Vzz_1e21_V_per_m2": 3.19, "asymmetry": 0.04, "isotope": "2H", "quadrupole_coupling_size_MHz": 0.22, "highest_NQR_line_MHz": 0.168}, "H6": {"Vzz_1e21_V_per_m2": 3.04, "asymmetry": 0.05, "isotope": "2H", "quadrupole_coupling_size_MHz": 0.21, "highest_NQR_line_MHz": 0.16}, "H7": {"Vzz_1e21_V_per_m2": 3.17, "asymmetry": 0.05, "isotope": "2H", "quadrupole_coupling_size_MHz": 0.219, "highest_NQR_line_MHz": 0.167}, "H8": {"Vzz_1e21_V_per_m2": 3.1, "asymmetry": 0.04, "isotope": "2H", "quadrupole_coupling_size_MHz": 0.214, "highest_NQR_line_MHz": 0.163}, "Cl1": {"Vzz_1e21_V_per_m2": 25.6, "asymmetry": 0.14, "isotope": "35Cl", "quadrupole_coupling_size_MHz": 50.6, "highest_NQR_line_MHz": 25.4}, "Cl2": {"Vzz_1e21_V_per_m2": 25.9, "asymmetry": 0.04, "isotope": "35Cl", "quadrupole_coupling_size_MHz": 51.2, "highest_NQR_line_MHz": 25.6}, "Cl3": {"Vzz_1e21_V_per_m2": 17.2, "asymmetry": 0.01, "isotope": "35Cl", "quadrupole_coupling_size_MHz": 34.0, "highest_NQR_line_MHz": 17.0}, "Cl4": {"Vzz_1e21_V_per_m2": 28.3, "asymmetry": 0.07, "isotope": "35Cl", "quadrupole_coupling_size_MHz": 56.0, "highest_NQR_line_MHz": 28.0}, "Cl5": {"Vzz_1e21_V_per_m2": 1.38, "asymmetry": 0.5, "isotope": "35Cl", "quadrupole_coupling_size_MHz": 2.73, "highest_NQR_line_MHz": 1.42}}}, "structure": {"cell": {"a": 11.046, "b": 7.831, "c": 13.309, "beta": 99.86}, "sites": [["Pt", "2a", 0, 0, 0], ["Ir", "4i", 0.3296, 0, 0.6991], ["N", "4i", 0.5039, 0, 0.7867], ["N", "8j", 0.1138, 0.3114, 0.3942], ["N", "8j", 0.2329, 0.315, 0.2093], ["H", "4i", 0.4304, 0, 0.2596], ["H", "8j", 0.0196, 0.3967, 0.834], ["H", "8j", 0.0232, 0.2777, 0.378], ["H", "8j", 0.1293, 0.35, 0.4689], ["H", "8j", 0.1802, 0.2977, 0.1391], ["H", "8j", 0.1631, 0.201, 0.3927], ["H", "8j", 0.1817, 0.1515, 0.8038], ["H", "8j", 0.2582, 0.3015, 0.7556], ["Cl", "4g", 0, 0.2958, 0], ["Cl", "4i", 0.0084, 0, 0.1774], ["Cl", "4i", 0.1308, 0, 0.5987], ["Cl", "4i", 0.2146, 0, 0.0232], ["Cl", "4i", 0.3182, 0, 0.3773]], "relaxed_in": "r²SCAN+rVV10", "starting_structure": "a measured one from the Crystallography Open Database"}, "ground_state": {"method": "r²SCAN+rVV10", "program": "dft", "energy_above_hull_meV_per_atom": 24, "magnetic_order": "none"}, "notes_on_the_results": {"notes": ["In 10²¹ V/m², Vzz comes out as −5.34 (asymmetry 0.67) at Pt. That isn't given as a value, since it's what is left of large parts that cancel, on which our codes have disagreed.", "By Löwdin's projections in the DFT code, Ir's d orbitals hold 7.55 electrons, and dxy + dx²−y² − (dxz + dyz)/2 − dz² is −0.01, with z along the axis of Vzz. These counts move charge from anions to cations, so they compare only between sites with like neighbours, and to about 0.03 electron. A positive imbalance makes Vzz more positive, but uneven p orbitals, which aren't counted, often outweigh it.", "The gradient at Ir is less sure than the known error says.", "The remaining notes are on the crystal's structure and ground state.", "In our tests on crystals of molecules, so narrow a gap in r²SCAN+rVV10 was typically 25 to 40% narrower than HSE06's."]}, "run_times": {"this_property": ["r²SCAN+rVV10 single point with electric field gradients (53 atoms, 72 k-points): 97 s on 4 vCPUs (Intel Xeon).", "r²SCAN+rVV10 single point (53 atoms, 72 k-points): 29 s on 16 vCPUs (Intel Xeon).", "Together these used 14 vCPU-minutes."]}}